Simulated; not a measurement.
{"series": "Responses to fields and strains: AlN with n Li on cation sites and n P on cation sites, in a cell of 48 formula units, stress-free", "what_changes": "the number n", "about": "These values are gathered from the members' own records, and the series may have further members that aren't given here. A pair of members is compared in the methods that have both. The methods disagree on it if two put it in opposite orders, each by more than any stated margin, and it's otherwise too close to tell if one is within that margin. Signs are counted likewise. A percentage is null where the mean size is within the margin. Agreement between methods doesn't show that they're right.", "quantities": [{"quantity": "the wurtzite phase's static permittivity along c", "methods_and_checks": ["DFT, for one domain at 0 K, from structures that the learned potential PET-MAD proposed. Each functional has its own relaxations. Against measurements, the static permittivity of stress-free cells in r²SCAN+rVV10 had errors of −35 to +15% (9 values) in AlN and its alloys."], "members": [{"member": "n = 0 (Al48N48)", "r²SCAN+rVV10": 9.15, "r²SCAN": 9.17, "PBEsol": 9.79, "LDA": 9.53, "HSE06": 9.15}, {"member": "n = 2 (Al44Li2P2N48)", "r²SCAN+rVV10": 9.57, "r²SCAN": 9.6, "PBEsol": 10.28, "LDA": 10.01, "HSE06": 9.59}, {"member": "n = 4 (Al40Li4P4N48)", "r²SCAN+rVV10": 11.34, "r²SCAN": 11.35, "PBEsol": 12.02, "LDA": 11.75, "HSE06": 11.24}, {"member": "n = 6 (Al36Li6P6N48)", "r²SCAN+rVV10": 11.04, "r²SCAN": 11.08, "PBEsol": 12.07, "LDA": 11.75, "HSE06": 11.11}, {"member": "n = 8 (Al32Li8P8N48)", "note": "Its own record lists a doubt. In LDA the wurtzite phase's gap is under 0.6 eV, where a functional's error in the gap can weigh heavily on the responses.", "r²SCAN+rVV10": 11.63, "r²SCAN": 11.39, "LDA": 12.58, "HSE06": 11.48}], "agreement": {"margin": 0.05, "all methods": {"on_each_member's_sign": {"agree": 5, "disagree": 0}, "on_each_pair's_order": {"agree": 8, "disagree": 0, "too_close_to_tell": 2}}, "r²SCAN against r²SCAN+rVV10": {"on_each_member's_sign": {"agree": 5, "disagree": 0}, "on_each_pair's_order": {"agree": 9, "disagree": 0, "too_close_to_tell": 1}, "mean_difference": -0.028, "mean_absolute_difference_as_percent_of_the_mean_size": 0.6, "mean_absolute_difference_in_changes_between_members_as_percent_of_their_mean_size": 8.6}, "LDA against r²SCAN+rVV10": {"on_each_member's_sign": {"agree": 5, "disagree": 0}, "on_each_pair's_order": {"agree": 9, "disagree": 0, "too_close_to_tell": 1}, "mean_difference": 0.578, "mean_absolute_difference_as_percent_of_the_mean_size": 5.5, "mean_absolute_difference_in_changes_between_members_as_percent_of_their_mean_size": 21.4}, "HSE06 against r²SCAN+rVV10": {"on_each_member's_sign": {"agree": 5, "disagree": 0}, "on_each_pair's_order": {"agree": 10, "disagree": 0}, "mean_difference": -0.032, "mean_absolute_difference_as_percent_of_the_mean_size": 0.6, "mean_absolute_difference_in_changes_between_members_as_percent_of_their_mean_size": 8.3}, "PBEsol against r²SCAN+rVV10": {"on_each_member's_sign": {"agree": 4, "disagree": 0}, "on_each_pair's_order": {"agree": 5, "disagree": 0, "too_close_to_tell": 1}, "mean_difference": 0.765, "mean_absolute_difference_as_percent_of_the_mean_size": 7.4, "mean_absolute_difference_in_changes_between_members_as_percent_of_their_mean_size": 14.9}}}, {"quantity": "the wurtzite phase's e33, in C/m²", "methods_and_checks": ["DFT, for one domain at 0 K, from structures that the learned potential PET-MAD proposed. Each functional has its own relaxations. Against measurements, the constants e of stress-free cells in r²SCAN+rVV10 had errors of −13 to +24% (14 values) in AlN and its alloys."], "members": [{"member": "n = 0 (Al48N48)", "r²SCAN+rVV10": 1.51, "r²SCAN": 1.46, "PBEsol": 1.59, "LDA": 1.64, "HSE06": 1.53}, {"member": "n = 2 (Al44Li2P2N48)", "r²SCAN+rVV10": 1.51, "r²SCAN": 1.46, "PBEsol": 1.6, "LDA": 1.67, "HSE06": 1.53}, {"member": "n = 4 (Al40Li4P4N48)", "r²SCAN+rVV10": 1.28, "r²SCAN": 1.18, "PBEsol": 1.41, "LDA": 1.49, "HSE06": 1.25}, {"member": "n = 6 (Al36Li6P6N48)", "r²SCAN+rVV10": 1.55, "r²SCAN": 1.44, "PBEsol": 1.71, "LDA": 1.84, "HSE06": 1.51}, {"member": "n = 8 (Al32Li8P8N48)", "note": "Its own record lists a doubt. In LDA the wurtzite phase's gap is under 0.6 eV, where a functional's error in the gap can weigh heavily on the responses.", "r²SCAN+rVV10": 1.69, "r²SCAN": 1.52, "LDA": 2.02, "HSE06": 1.63}], "agreement": {"margin": 0.015, "all methods": {"on_each_member's_sign": {"agree": 5, "disagree": 0}, "on_each_pair's_order": {"agree": 7, "disagree": 2, "too_close_to_tell": 1}}, "r²SCAN against r²SCAN+rVV10": {"on_each_member's_sign": {"agree": 5, "disagree": 0}, "on_each_pair's_order": {"agree": 7, "disagree": 2, "too_close_to_tell": 1}, "mean_difference": -0.096, "mean_absolute_difference_as_percent_of_the_mean_size": 6.4, "mean_absolute_difference_in_changes_between_members_as_percent_of_their_mean_size": 34.9}, "LDA against r²SCAN+rVV10": {"on_each_member's_sign": {"agree": 5, "disagree": 0}, "on_each_pair's_order": {"agree": 9, "disagree": 0, "too_close_to_tell": 1}, "mean_difference": 0.224, "mean_absolute_difference_as_percent_of_the_mean_size": 14.9, "mean_absolute_difference_in_changes_between_members_as_percent_of_their_mean_size": 61.6}, "HSE06 against r²SCAN+rVV10": {"on_each_member's_sign": {"agree": 5, "disagree": 0}, "on_each_pair's_order": {"agree": 7, "disagree": 2, "too_close_to_tell": 1}, "mean_difference": -0.018, "mean_absolute_difference_as_percent_of_the_mean_size": 2.3, "mean_absolute_difference_in_changes_between_members_as_percent_of_their_mean_size": 25.6}, "PBEsol against r²SCAN+rVV10": {"on_each_member's_sign": {"agree": 4, "disagree": 0}, "on_each_pair's_order": {"agree": 5, "disagree": 0, "too_close_to_tell": 1}, "mean_difference": 0.115, "mean_absolute_difference_as_percent_of_the_mean_size": 7.9, "mean_absolute_difference_in_changes_between_members_as_percent_of_their_mean_size": 34.6}}}, {"quantity": "the wurtzite phase's d33 with its plane clamped, in pm/V", "methods_and_checks": ["DFT, for one domain at 0 K, from structures that the learned potential PET-MAD proposed. Each functional has its own relaxations. Against measurements, the constants d of stress-free cells in r²SCAN+rVV10 had errors of −22 to +28% (9 values) in AlN and its alloys."], "members": [{"member": "n = 0 (Al48N48)", "r²SCAN+rVV10": 3.92, "r²SCAN": 3.81, "PBEsol": 4.48, "LDA": 4.43, "HSE06": 4.02}, {"member": "n = 2 (Al44Li2P2N48)", "r²SCAN+rVV10": 4.17, "r²SCAN": 4.04, "PBEsol": 4.81, "LDA": 4.78, "HSE06": 4.27}, {"member": "n = 4 (Al40Li4P4N48)", "r²SCAN+rVV10": 4.32, "r²SCAN": 4.01, "PBEsol": 5.24, "LDA": 5.3, "HSE06": 4.31}, {"member": "n = 6 (Al36Li6P6N48)", "r²SCAN+rVV10": 5.76, "r²SCAN": 5.33, "PBEsol": 7.12, "LDA": 7.41, "HSE06": 5.73}, {"member": "n = 8 (Al32Li8P8N48)", "note": "Its own record lists a doubt. In LDA the wurtzite phase's gap is under 0.6 eV, where a functional's error in the gap can weigh heavily on the responses.", "r²SCAN+rVV10": 6.51, "r²SCAN": 5.79, "LDA": 8.65, "HSE06": 6.42}], "agreement": {"margin": 0.05, "all methods": {"on_each_member's_sign": {"agree": 5, "disagree": 0}, "on_each_pair's_order": {"agree": 9, "disagree": 0, "too_close_to_tell": 1}}, "r²SCAN against r²SCAN+rVV10": {"on_each_member's_sign": {"agree": 5, "disagree": 0}, "on_each_pair's_order": {"agree": 9, "disagree": 0, "too_close_to_tell": 1}, "mean_difference": -0.34, "mean_absolute_difference_as_percent_of_the_mean_size": 6.9, "mean_absolute_difference_in_changes_between_members_as_percent_of_their_mean_size": 22.5}, "LDA against r²SCAN+rVV10": {"on_each_member's_sign": {"agree": 5, "disagree": 0}, "on_each_pair's_order": {"agree": 10, "disagree": 0}, "mean_difference": 1.18, "mean_absolute_difference_as_percent_of_the_mean_size": 23.9, "mean_absolute_difference_in_changes_between_members_as_percent_of_their_mean_size": 63.5}, "HSE06 against r²SCAN+rVV10": {"on_each_member's_sign": {"agree": 5, "disagree": 0}, "on_each_pair's_order": {"agree": 9, "disagree": 0, "too_close_to_tell": 1}, "mean_difference": 0.014, "mean_absolute_difference_as_percent_of_the_mean_size": 1.3, "mean_absolute_difference_in_changes_between_members_as_percent_of_their_mean_size": 7.5}, "PBEsol against r²SCAN+rVV10": {"on_each_member's_sign": {"agree": 4, "disagree": 0}, "on_each_pair's_order": {"agree": 6, "disagree": 0}, "mean_difference": 0.87, "mean_absolute_difference_as_percent_of_the_mean_size": 19.2, "mean_absolute_difference_in_changes_between_members_as_percent_of_their_mean_size": 47.3}}}, {"quantity": "the wurtzite phase's thickness coupling kt², in %", "methods_and_checks": ["DFT, for one domain at 0 K, from structures that the learned potential PET-MAD proposed. Each functional has its own relaxations. Against measurements, the coupling of stress-free cells in r²SCAN+rVV10 had errors of −4 to +94% (7 values) in AlN and its alloys."], "members": [{"member": "n = 0 (Al48N48)", "r²SCAN+rVV10": 6.8, "r²SCAN": 6.4, "PBEsol": 7.6, "LDA": 7.9, "HSE06": 7.1}, {"member": "n = 2 (Al44Li2P2N48)", "r²SCAN+rVV10": 6.9, "r²SCAN": 6.5, "PBEsol": 7.8, "LDA": 8.3, "HSE06": 7.2}, {"member": "n = 4 (Al40Li4P4N48)", "r²SCAN+rVV10": 5.2, "r²SCAN": 4.5, "PBEsol": 6.5, "LDA": 7.0, "HSE06": 5.1}, {"member": "n = 6 (Al36Li6P6N48)", "r²SCAN+rVV10": 8.4, "r²SCAN": 7.3, "PBEsol": 10.2, "LDA": 11.6, "HSE06": 8.1}, {"member": "n = 8 (Al32Li8P8N48)", "note": "Its own record lists a doubt. In LDA the wurtzite phase's gap is under 0.6 eV, where a functional's error in the gap can weigh heavily on the responses.", "r²SCAN+rVV10": 9.7, "r²SCAN": 8.0, "LDA": 13.6, "HSE06": 9.4}], "agreement": {"margin": 0.15, "all methods": {"on_each_member's_sign": {"agree": 5, "disagree": 0}, "on_each_pair's_order": {"agree": 9, "disagree": 0, "too_close_to_tell": 1}}, "r²SCAN against r²SCAN+rVV10": {"on_each_member's_sign": {"agree": 5, "disagree": 0}, "on_each_pair's_order": {"agree": 9, "disagree": 0, "too_close_to_tell": 1}, "mean_difference": -0.86, "mean_absolute_difference_as_percent_of_the_mean_size": 11.6, "mean_absolute_difference_in_changes_between_members_as_percent_of_their_mean_size": 31.1}, "LDA against r²SCAN+rVV10": {"on_each_member's_sign": {"agree": 5, "disagree": 0}, "on_each_pair's_order": {"agree": 9, "disagree": 0, "too_close_to_tell": 1}, "mean_difference": 2.28, "mean_absolute_difference_as_percent_of_the_mean_size": 30.8, "mean_absolute_difference_in_changes_between_members_as_percent_of_their_mean_size": 69.8}, "HSE06 against r²SCAN+rVV10": {"on_each_member's_sign": {"agree": 5, "disagree": 0}, "on_each_pair's_order": {"agree": 9, "disagree": 0, "too_close_to_tell": 1}, "mean_difference": -0.02, "mean_absolute_difference_as_percent_of_the_mean_size": 3.5, "mean_absolute_difference_in_changes_between_members_as_percent_of_their_mean_size": 17.0}, "PBEsol against r²SCAN+rVV10": {"on_each_member's_sign": {"agree": 4, "disagree": 0}, "on_each_pair's_order": {"agree": 5, "disagree": 0, "too_close_to_tell": 1}, "mean_difference": 1.2, "mean_absolute_difference_as_percent_of_the_mean_size": 17.6, "mean_absolute_difference_in_changes_between_members_as_percent_of_their_mean_size": 35.1}}}, {"quantity": "the wurtzite phase's C33, in GPa", "methods_and_checks": ["DFT, for one domain at 0 K, from structures that the learned potential PET-MAD proposed. Each functional has its own relaxations. Against measurements, the stiffness of stress-free cells in r²SCAN+rVV10 had errors of −16 to +14% (19 values) in AlN and its alloys."], "members": [{"member": "n = 0 (Al48N48)", "r²SCAN+rVV10": 384.0, "r²SCAN": 384.0, "PBEsol": 354.0, "LDA": 371.0, "HSE06": 381.0}, {"member": "n = 2 (Al44Li2P2N48)", "r²SCAN+rVV10": 363.0, "r²SCAN": 362.0, "PBEsol": 333.0, "LDA": 349.0, "HSE06": 359.0}, {"member": "n = 4 (Al40Li4P4N48)", "r²SCAN+rVV10": 296.0, "r²SCAN": 295.0, "PBEsol": 269.0, "LDA": 281.0, "HSE06": 290.0}, {"member": "n = 6 (Al36Li6P6N48)", "r²SCAN+rVV10": 270.0, "r²SCAN": 270.0, "PBEsol": 240.0, "LDA": 248.0, "HSE06": 263.0}, {"member": "n = 8 (Al32Li8P8N48)", "note": "Its own record lists a doubt. In LDA the wurtzite phase's gap is under 0.6 eV, where a functional's error in the gap can weigh heavily on the responses.", "r²SCAN+rVV10": 260.0, "r²SCAN": 262.0, "LDA": 234.0, "HSE06": 255.0}], "agreement": {"margin": 1.5, "all methods": {"on_each_member's_sign": {"agree": 5, "disagree": 0}, "on_each_pair's_order": {"agree": 10, "disagree": 0}}, "r²SCAN against r²SCAN+rVV10": {"on_each_member's_sign": {"agree": 5, "disagree": 0}, "on_each_pair's_order": {"agree": 10, "disagree": 0}, "mean_difference": 0.0, "mean_absolute_difference_as_percent_of_the_mean_size": 0.3, "mean_absolute_difference_in_changes_between_members_as_percent_of_their_mean_size": 2.1}, "LDA against r²SCAN+rVV10": {"on_each_member's_sign": {"agree": 5, "disagree": 0}, "on_each_pair's_order": {"agree": 10, "disagree": 0}, "mean_difference": -18.0, "mean_absolute_difference_as_percent_of_the_mean_size": 5.7, "mean_absolute_difference_in_changes_between_members_as_percent_of_their_mean_size": 10.0}, "HSE06 against r²SCAN+rVV10": {"on_each_member's_sign": {"agree": 5, "disagree": 0}, "on_each_pair's_order": {"agree": 10, "disagree": 0}, "mean_difference": -5.0, "mean_absolute_difference_as_percent_of_the_mean_size": 1.6, "mean_absolute_difference_in_changes_between_members_as_percent_of_their_mean_size": 2.9}, "PBEsol against r²SCAN+rVV10": {"on_each_member's_sign": {"agree": 4, "disagree": 0}, "on_each_pair's_order": {"agree": 6, "disagree": 0}, "mean_difference": -29.2, "mean_absolute_difference_as_percent_of_the_mean_size": 8.9, "mean_absolute_difference_in_changes_between_members_as_percent_of_their_mean_size": 2.2}}}]}